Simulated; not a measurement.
{"formula": "Na3NdHo2Se6", "space_group": "C2/m", "property": "refractive index and optical absorption", "method": {"name": "r²SCAN+rVV10 by independent particles, moved to HSE06's gap, without excitons, local fields, phonons or spin–orbit coupling", "program": "our DFT code", "known_error": "We have no test with 4f electrons held in the core, and in our tests on 54 other crystals with direct gaps over 1.2 eV, it missed the refractive index measured below the gap by 3% on average."}, "notes": ["The 4f electrons of Nd and Ho are held in the core, so every transition from or to them is missing, and the real crystal can absorb light below these onsets.", "The onsets share the error of HSE06's gap. In our tests on six semiconductors with 4f electrons in the core, HSE06's gap was narrower than the measured one, mostly an edge of absorption, by 0.35 eV on average and by up to 0.6.", "Coordinates of k are in the reciprocal axes of the conventional cell.", "The remaining notes are on the crystal's structure and ground state.", "Nd and Ho are calculated as trivalent, with their 4f electrons held in the core, so those moments and levels are left out. Their PAW files are pslibrary's, regenerated with an added f projector that was set by agreement with VASP.", "The gap in r²SCAN+rVV10 is usually too narrow, but the 4f levels that are left out, above all Pr's and Tb's, can really lie inside a wide gap, and make the real one narrower still."], "structure": {"cell": {"a": 7.167, "b": 12.416, "c": 7.275, "beta": 109.2}, "sites": [["Na", "2a", 0, 0, 0], ["Na", "4g", 0, 0.3351, 0], ["Nd", "2d", 0, 0.5, 0.5], ["Ho", "4h", 0, 0.1669, 0.5], ["Se", "4i", 0.2354, 0, 0.7348], ["Se", "8j", 0.2497, 0.3286, 0.7343]], "relaxed_in": "r²SCAN+rVV10", "starting_structure": "a calculated one from the Alexandria database"}, "values": {"refractive_index_at_long_wavelengths": 2.37, "electronic_permittivity": 5.64, "refractive_index_at_589_nm": 2.53, "refractive_index_at_589_nm_by_polarisation": {"perpendicular to the ab plane": 2.41, "along a": 2.59, "along b": 2.59}, "birefringence_at_long_wavelengths": 0.135, "birefringence_at_589_nm": 0.184, "abbe_number": 11, "onset_of_direct_absorption_at_1_per_μm_eV": 3.47, "onset_above_band_gap_eV": 0.88, "onset_of_direct_absorption_at_10_per_μm_eV": 3.58, "direct_absorption_at_589_nm_per_μm": 0, "efficiency_of_an_ideal_solar_cell_0.5_μm_thick_by_direct_absorption_percent": 1.2}, "ground_state": {"method": "r²SCAN+rVV10", "program": "our DFT code", "energy_above_hull_meV_per_atom": 4, "magnetic_order_without_4f_moments": "none"}, "notes_on_the_results": {"notes": ["Every transition is moved up by 0.49 eV, which makes the least direct gap 3.07 eV, as in HSE06. The band gap in HSE06 is 2.59 eV, and without phonons nothing is absorbed between the two.", "The transition across r²SCAN+rVV10's least direct gap, at the zone-boundary point k = (0.5, 0.5, −0.5), is weak: its Kane energy 2|p|²/m is 0.02 eV, as a mean over polarisations. The first transition at that point whose mean Kane energy is 1 eV or more lies 0.43 eV higher.", "Direct absorption that is under 1 per μm, but can still matter in a thick piece, begins at the least direct gap of 3.07 eV.", "The polarisations' onsets lie close together: their spread, from where one reaches 1 per μm to where all do, is 0.07 eV.", "Up to 10 eV, the mean ε₂, smoothed by 0.1 eV, has peaks of 11 at 4.0 eV and 10 at 6.6 eV.", "Sunlight (AM1.5G) offers 5.2 mA/cm² above the band gap of 2.59 eV, of which a film 500 nm thick on a mirror, with no reflection at its front, absorbs 0.6 by direct transitions. With only the radiative loss of a perfect absorber with that gap, a film's efficiency would be 1.2%. With so indirect a gap a real film also absorbs with a phonon's help, as silicon does, and could be far more efficient."]}, "run_times": {"this_property": ["Our DFT code, HSE06 single point with band energies (12 atoms, 36 k-points, bands at 3 k-points): 2.8 min on 16 vCPUs (Intel Xeon).", "Our DFT code, r²SCAN+rVV10 single point with independent-particle optics (12 atoms, 4×4×4 k-mesh, 149 bands, k·p interpolation between the k-points): 3.1 min on 4 vCPUs (Intel Xeon).", "Our DFT code, r²SCAN+rVV10 single point with independent-particle optics (12 atoms, 4×4×4 k-mesh, 1 k-point for the optics, 40 empty bands): 77 s on 4 vCPUs (Intel Xeon).", "Together these used 62 vCPU-minutes."]}}